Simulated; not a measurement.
{"material": "amorphous Sb₃₂Se₆₈", "nominal_atomic_percent": {"Sb": 32.0, "Se": 68.0}, "how_its_cells_were_made": "A learned potential (a NEP) made 4 melts of about 100 atoms. Molecular dynamics on the forces of r²SCAN+rVV10, by our DFT code at Γ and a low cutoff, cooled them from 1200 to 300 K at 14 K/ps, under 0.3 GPa. The same functional and build, without spin, then relaxed each glass's atoms and volume at 0 K. The load was chosen to bring six trial glasses near their measured densities when a learned potential cooled them. So fast a quench leaves more disorder than a real glass has, and keeps some of its melt's bonds. The composition may really crystallise or unmix.", "cell": "Number 3 of 4. One cell's values scatter about the glass's.", "atoms_in_the_cell": {"Sb": 32, "Se": 68}, "structure": {"method": "A quench on DFT's forces, last relaxed in r²SCAN+rVV10 by our DFT code.", "cubic_cell_side_angstrom": 14.6, "positions_angstrom": {"Sb": [[3.72, 8.38, 2.06], [3.7, 5.7, 11.34], [10.68, 13.24, 5.02], [6.21, 3.94, 2.88], [1.87, 11.55, 3.6], [2.4, 0.7, 13.66], [2.82, 1.93, 6.69], [7.68, 1.43, 0.17], [12.1, 3.29, 7.18], [11.59, 2.68, 0.1], [0.83, 14.31, 8.54], [8.39, 8.31, 13.22], [13.68, 6.82, 3.92], [5.03, 12.68, 0.29], [6.41, 6.97, 5.72], [8.44, 9.9, 6.8], [2.12, 11.51, 12.44], [6.62, 3.93, 12.39], [2.18, 4.94, 4.58], [7.4, 10.61, 1.6], [4.17, 12.41, 6.18], [11.45, 11.41, 12.28], [11.75, 7.27, 7.14], [6.28, 14.46, 3.28], [6.27, 8.37, 9.81], [9.52, 3.01, 4.55], [2.55, 9.34, 9.22], [11.82, 6.86, 12.49], [14.51, 0.46, 2.31], [7.87, 14.44, 7.22], [10.12, 8.69, 3.39], [10.29, 0.83, 10.13]], "Se": [[4.48, 11.32, 3.77], [1.4, 9.05, 2.98], [4.86, 0.23, 9.29], [8.36, 3.68, 1.37], [9.91, 10.95, 2.04], [1.09, 6.11, 7.59], [12.56, 8.62, 2.46], [11.33, 1.14, 4.46], [3.15, 13.15, 9.05], [7.49, 4.81, 10.06], [5.23, 9.59, 7.85], [6.68, 13.34, 9.3], [0.53, 7.72, 10.22], [4.39, 6.56, 3.73], [7.11, 9.23, 4.62], [3.08, 10.97, 0.19], [3.45, 4.64, 0.76], [5.29, 1.64, 1.07], [9.55, 5.98, 13.3], [7.36, 12.85, 5.25], [4.41, 13.9, 12.7], [2.34, 6.69, 0.54], [13.41, 6.04, 14.42], [12.33, 5.31, 8.81], [9.49, 3.22, 7.17], [14.32, 12.39, 9.94], [10.41, 13.41, 13.58], [10.81, 9.96, 5.62], [2.36, 4.4, 8.92], [0.67, 8.04, 12.56], [1.18, 1.33, 10.61], [13.26, 13.11, 5.46], [3.56, 0.1, 4.95], [7.07, 11.46, 13.74], [10.92, 9.16, 13.73], [12.51, 1.46, 9.04], [13.35, 11.6, 3.65], [4.35, 3.13, 11.49], [11.45, 5.83, 4.93], [14.55, 10.19, 13.18], [5.5, 5.83, 9.24], [7.58, 8.06, 1.06], [5.68, 6.22, 13.1], [10.09, 9.47, 9.55], [12.01, 3.67, 12.29], [2.35, 14.49, 1.53], [12.54, 9.32, 9.65], [0.75, 2.71, 5.42], [11.83, 14.54, 12.05], [8.51, 14.28, 1.92], [0.43, 3.41, 9.9], [14.13, 8.12, 6.16], [9.92, 3.12, 11.38], [14.0, 1.72, 0.08], [4.09, 8.74, 11.28], [11.95, 4.97, 1.32], [13.14, 12.92, 1.66], [13.43, 10.94, 8.2], [9.32, 11.33, 10.79], [0.59, 13.54, 12.86], [8.45, 7.38, 7.55], [2.22, 3.47, 2.42], [4.25, 3.94, 5.82], [3.05, 7.49, 7.46], [1.76, 11.39, 6.23], [7.0, 2.04, 4.71], [7.93, 5.6, 4.12], [10.13, 13.23, 7.6]]}}, "density": {"method": "The volume that r²SCAN+rVV10 gave in our DFT code, after its own quench.", "known_error": "It wasn't checked against measurements of glasses with Sb or Te.", "g_per_cm3": 4.94}, "thermal_conductivity": {"method": "Calculated by the harmonic theory of Allen and Feldman, in r²SCAN+rVV10 without spin, by our plane-wave PAW DFT code. That relaxed the cell's atoms again at its volume, to 0.003 eV/Å, and found its force constants by perturbation theory, at 300 eV and Γ. They were interpolated to 4×4×4 wavevectors, with the long-ranged forces of the Born charges. A mode's diffusivity sums its couplings to the others by the heat flux, and we gave that sum's delta function a Gaussian's standard deviation of 0.32 meV, which is four spacings of the lower half of the modes. The modes have Bose–Einstein statistics, and the structure is frozen at every temperature. Anharmonicity, the long free paths of sound waves, any electrons' heat and a film's interfaces are left out.", "known_error": "It usually reads low, and it failed its check on changes. For about 35 chalcogenide glasses and films at room temperature, it gave a median of about 0.75 of the measured value, and 0.6 to 1.15 for eight in ten. Most bulk selenides read about 0.7, as did Ge₂Sb₂Te₅, the best-measured film, while one laboratory's films and two Te-rich glasses mostly read high. It followed the changes among bulk Ge–Ga–Se glasses, but among like tellurides it did worse than assuming none. Other temperatures are unchecked, and many such glasses soften or crystallise below 600 K. Those checks were on cells that learned potentials had cooled, and none has tested cells that DFT cooled.", "at_300_k_w_per_m_k": 0.154, "along_x_y_and_z_at_300_k_w_per_m_k": [0.162, 0.171, 0.128], "by_temperature_w_per_m_k": {"100 K": 0.138, "150 K": 0.147, "200 K": 0.151, "250 K": 0.152, "300 K": 0.154, "400 K": 0.155, "500 K": 0.155, "600 K": 0.155}}, "dielectric_response": {"method": "Perturbation theory in r²SCAN+rVV10 by our DFT code, on one shifted k-point, with the ions' part from the harmonic modes at Γ. One soft mode can dominate that part in a cell.", "known_error": "These weren't checked against measurements, and defect levels in a quenched cell's gap can inflate them. In 99 chalcogenide cells the electronic constant was a median 6% above that of a method in VASP, and the static one 9%. In this cell, the program warned that the k-points may be too few for this response.", "electronic_dielectric_constant": 9.48, "static_dielectric_constant": 20.7, "mean_born_charges_e": {"Sb": 2.99, "Se": -1.41}}, "run_times": ["r²SCAN+rVV10 relaxation, perturbation theory with a field and Allen–Feldman sums in our DFT code (100 atoms): 2,069 s on 16 vCPUs (Intel Xeon)."]}